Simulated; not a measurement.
{"formula": "InGa3O6", "space_group": "Cm", "property": "effective masses", "method": {"name": "r²SCAN without spin–orbit coupling or phonons, as the bare bands' conductivity masses, averaged over each edge's carriers at 300 K", "program": "The DFT code and BoltzTraP2 26.3.1", "known_error": "In our tests against HSE06 with spin–orbit coupling, r²SCAN's mean masses were 8% off for the electrons of 12 semiconductors and 13% off for the holes of nine, which were mostly too light."}, "notes": ["A carrier's mass is the harmonic mean over directions.", "The distance to the next band is the least at one k-point, among the states within 0.1 eV of the edge.", "Values are capped at 50 mₑ. A heavier mass is only rough, and the interpolation's noise can make it far too light.", "Coordinates of k are in the reciprocal axes of the conventional cell.", "The remaining notes are on the crystal's structure and ground state.", "The gap of an oxide of Zn, Cd, In or tetravalent Sn in r²SCAN is often half the real one."], "caution": "The crystal's structure or ground state is in some doubt; see the notes after the results.", "structure": {"cell": {"a": 11.506, "b": 3.174, "c": 6.762, "beta": 109.03}, "sites": [["In", "2a", 0, 0, 0], ["Ga", "2a", 0.2506, 0, 0.6559], ["Ga", "2a", 0.4943, 0, 0.5225], ["Ga", "2a", 0.7876, 0, 0.245], ["O", "2a", 0.3601, 0, 0.9165], ["O", "2a", 0.3064, 0, 0.4131], ["O", "2a", 0.6668, 0, 0.5822], ["O", "2a", 0.6328, 0, 0.0739], ["O", "2a", 0.9572, 0, 0.291], ["O", "2a", 0.9923, 0, 0.6825]], "relaxed_in": "r²SCAN", "starting_structure": "a calculated one from the Alexandria database"}, "values": {"electron_mass_mₑ": 0.26, "electron_masses_by_direction_mₑ": {"at 23° from the normal to the bc plane": 0.25, "at 23° from c": 0.26, "along b": 0.27}, "electron_density_of_states_mass_mₑ": 0.25, "effective_density_of_conduction_states_at_300_K_per_cm3": 3.2e+18, "conduction_bottom_at": "Γ", "distance_to_the_next_conduction_band_eV": 3.76, "hole_mass_mₑ": 1.9, "hole_masses_by_direction_mₑ": {"along c": 0.66, "along b": 10, "normal to the bc plane": "over 50"}, "hole_density_of_states_mass_mₑ": 7.2, "effective_density_of_valence_states_at_300_K_per_cm3": 4.8e+20, "valence_top_at": "zone-boundary point k = (0.5, 0.5, −0.5)", "distance_to_the_next_valence_band_eV": 0.22}, "ground_state": {"method": "r²SCAN", "program": "dft", "energy_above_hull_meV_per_atom": 96, "magnetic_order": "none"}, "notes_on_the_results": {"notes": ["Holes, whose edge lies at the zone-boundary point k = (0.5, 0.5, −0.5): 0.66 mₑ along c, 10.1 along b and 140 normal to the bc plane, with a harmonic mean of 1.86. Their density-of-states mass, with all bands and valleys, is 7.16 mₑ. At the edge's own wavevector, the next band lies 0.48 eV lower. Among the states within 0.1 eV of the edge, that vertical distance falls to about 0.22 eV.", "The remaining notes are on the crystal's structure and ground state.", "The crystal's relaxation moved far from the starting structure."]}, "run_times": {"this_property": ["r²SCAN single point with band energies (10 atoms, 96 k-points, bands at 137 k-points): 26 s on 4 vCPUs (Intel Xeon).", "r²SCAN single point with band energies, 4 runs (10 atoms, 96 k-points): from 9 s (bands at 259 k-points) to 21 s (bands at 300 k-points) on 16 vCPUs, summing to 57 s.", "BoltzTraP2, band interpolation and Boltzmann transport (10 atoms, 4 bands, 656 irreducible k-points): 11 s on 4 vCPUs (AMD EPYC).", "Together these used 18 vCPU-minutes."]}}